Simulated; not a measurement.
{"series": "Capture at the levels of N_O–S_O in wurtzite ZnO", "what_changes": "the charge", "about": "These values are gathered from the members' own records, and the series may have further members that aren't given here. A pair of members is compared in the methods that have both. The methods disagree on it if two put it in opposite orders, each by more than any stated margin, and it's otherwise too close to tell if one is within that margin. Signs are counted likewise. A percentage is null where the mean size is within the margin. Agreement between methods doesn't show that they're right.", "quantities": [{"quantity": "the level above the valence band, in eV", "methods_and_checks": ["DFT, in supercells of 120 to 224 sites, with the screened hybrid HSE06, r²SCAN with 1/ε∞ of exact exchange (DD-r²SCAN), the middle-range hybrid HISS and plain r²SCAN. Each has its own band edges and its own curves, along the line between the two charges' minima. A small v is a vacancy. HSE06's levels passed their lab check, missing 55 measured ones, mostly in Si, Ge and GaN, by 0.13 eV on average (10% of the gap), while HISS's and r²SCAN's failed it. HSE06's differences within a host missed by 0.14 eV, nearly their own mean size, its only three in oxides were about 0.4 eV too shallow, and no gate oxide or silicon nitride was checked."], "members": [{"member": "(+2/+1)", "note": "It's outside the gap in r²SCAN.", "HSE06": 0.59, "DD-r²SCAN": 1.05, "HISS": 1.08, "r²SCAN": -0.21}, {"member": "(0/-1)", "HSE06": 1.64, "DD-r²SCAN": 2.17, "HISS": 2.2, "r²SCAN": 0.87}], "agreement": {"margin": 0.03, "all methods": {"on_each_pair's_order": {"disagree": 0}}, "DD-r²SCAN against HSE06": {"on_each_member's_sign": {"disagree": 0}, "on_each_pair's_order": {"disagree": 0}, "mean_difference": 0.495, "mean_absolute_difference_as_percent_of_the_mean_size": 44.4, "mean_absolute_difference_in_changes_between_members_as_percent_of_their_mean_size": 6.7}, "HISS against HSE06": {"on_each_member's_sign": {"disagree": 0}, "on_each_pair's_order": {"disagree": 0}, "mean_difference": 0.525, "mean_absolute_difference_as_percent_of_the_mean_size": 47.1, "mean_absolute_difference_in_changes_between_members_as_percent_of_their_mean_size": 6.7}, "r²SCAN against HSE06": {"on_each_pair's_order": {"disagree": 0}, "mean_difference": -0.785, "mean_absolute_difference_as_percent_of_the_mean_size": 70.4, "mean_absolute_difference_in_changes_between_members_as_percent_of_their_mean_size": 2.9}}}, {"quantity": "the mean of the two charges' relaxation energies, in eV", "methods_and_checks": ["DFT, in supercells of 120 to 224 sites, with the screened hybrid HSE06, r²SCAN with 1/ε∞ of exact exchange (DD-r²SCAN), the middle-range hybrid HISS and plain r²SCAN. Each has its own band edges and its own curves, along the line between the two charges' minima. A small v is a vacancy. These missed their lab check: 20 in HSE06, mostly in GaN, were too large by 0.17 eV on average (53% of their mean), as an offset and not a factor, though changes within a host were good to 28%."], "members": [{"member": "(+2/+1)", "note": "r²SCAN's rests on an extended curve.", "HSE06": 0.85, "DD-r²SCAN": 0.91, "HISS": 0.96, "r²SCAN": 0.68}, {"member": "(0/-1)", "HSE06": 0.7, "DD-r²SCAN": 0.76, "HISS": 0.82, "r²SCAN": 0.52}], "agreement": {"margin": 0.03, "all methods": {"on_each_member's_sign": {"disagree": 0}, "on_each_pair's_order": {"disagree": 0}}, "DD-r²SCAN against HSE06": {"on_each_member's_sign": {"disagree": 0}, "on_each_pair's_order": {"disagree": 0}, "mean_difference": 0.06, "mean_absolute_difference_as_percent_of_the_mean_size": 7.7, "mean_absolute_difference_in_changes_between_members_as_percent_of_their_mean_size": 0.0}, "HISS against HSE06": {"on_each_member's_sign": {"disagree": 0}, "on_each_pair's_order": {"disagree": 0}, "mean_difference": 0.115, "mean_absolute_difference_as_percent_of_the_mean_size": 14.8, "mean_absolute_difference_in_changes_between_members_as_percent_of_their_mean_size": 6.7}, "r²SCAN against HSE06": {"on_each_member's_sign": {"disagree": 0}, "on_each_pair's_order": {"disagree": 0}, "mean_difference": -0.175, "mean_absolute_difference_as_percent_of_the_mean_size": 22.6, "mean_absolute_difference_in_changes_between_members_as_percent_of_their_mean_size": 6.7}}}, {"quantity": "the classical barrier to capturing an electron, in eV, where the level is in the gap and the curves give one under 2.5", "methods_and_checks": ["DFT, in supercells of 120 to 224 sites, with the screened hybrid HSE06, r²SCAN with 1/ε∞ of exact exchange (DD-r²SCAN), the middle-range hybrid HISS and plain r²SCAN. Each has its own band edges and its own curves, along the line between the two charges' minima. A small v is a vacancy. These missed their lab check: half of 16 in HSE06 were 0.12 to 2.3 eV where the measured activation energy is under 0.09, so a high one doesn't show that the real capture is slow."], "members": [{"member": "(+2/+1)"}, {"member": "(0/-1)", "HSE06": 0.01, "DD-r²SCAN": 0.04, "HISS": 0.05, "r²SCAN": 0.01}]}, {"quantity": "the classical barrier to capturing a hole, in eV, where the level is in the gap and the curves give one under 2.5", "methods_and_checks": ["DFT, in supercells of 120 to 224 sites, with the screened hybrid HSE06, r²SCAN with 1/ε∞ of exact exchange (DD-r²SCAN), the middle-range hybrid HISS and plain r²SCAN. Each has its own band edges and its own curves, along the line between the two charges' minima. A small v is a vacancy. These missed their lab check: half of 16 in HSE06 were 0.12 to 2.3 eV where the measured activation energy is under 0.09, so a high one doesn't show that the real capture is slow."], "members": [{"member": "(+2/+1)", "note": "DD-r²SCAN's and HISS's rest on an extended curve.", "HSE06": 0.02, "DD-r²SCAN": 0.01, "HISS": 0.01}, {"member": "(0/-1)", "note": "HSE06's, DD-r²SCAN's and r²SCAN's rest on an extended curve.", "r²SCAN": 0.08}]}]}